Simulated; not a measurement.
{"formula": "HgCr2Se4", "space_group": "Fd-3m", "property": "sound speeds, the Debye temperature, and rough estimates of the thermal conductivity", "method": {"name": "Christoffel's equation for sound, starting from the crystal as relaxed in r²SCAN", "program": "dft", "run_in": "r²SCAN", "by_quantity": ["Debye temperature, longitudinal speed of sound, transverse speed of sound: r²SCAN, from the elastic constants"], "in_general": "The elastic constants, from strained cells in the ground state's own method, give the speeds and the Debye temperature. Cahill's model gives the conductivity of a glass, and Slack's formula a rough one for the crystal, with no scattering calculated and the anharmonicity guessed from Poisson's ratio. In our test on 51 measured crystals, with r²SCAN's elastic constants, Slack's was typically off by a factor of 2.6, either way. The ground state's own program gives the stresses. Our own scripts fit the elastic constants to them, and apply the published formulas.", "caveats": ["The ground state's runs didn't search the filling of the open d or f shell, so a state of lower energy, perhaps with a gap, may have been missed."]}, "structure": {"origin_choice": 2, "cell": {"a": 10.828}, "sites": [["Hg", "8a", 0.125, 0.125, 0.125], ["Cr", "16d", 0.5, 0.5, 0.5], ["Se", "32e", 0.2654, 0.2654, 0.2654]], "relaxed_in": "r²SCAN", "starting_structure": "a calculated one from the Materials Project"}, "values": {"longitudinal_sound_speed_of_a_polycrystal_in_km/s": 4.09, "shear_sound_speed_of_a_polycrystal_in_km/s": 2.05, "Debye_mean_of_the_sound_speeds_in_km/s": 2.27, "highest_sound_speed_in_any_direction_in_km/s": 4.32, "lowest_sound_speed_in_any_direction_in_km/s": 1.64, "acoustic_impedance_of_a_polycrystal_in_MRayl": 26.5, "Debye_temperature_from_the_elastic_constants_in_K": 239, "least_lattice_thermal_conductivity_at_300_K_by_Cahill's_model_in_W/(m_K)": 0.54, "lattice_thermal_conductivity_at_300_K_by_Slack's_formula_in_W/(m_K)": null}, "notes_on_the_results": {"notes": ["Sound, from the elastic constants by the DFT code's r²SCAN: in a polycrystal 4.09 km/s lengthwise and 2.05 in shear, from a bulk modulus of 72.3 GPa, a shear modulus of 27.2 GPa and a density of 6.49 g/cm³. Its acoustic impedance is 26.5 MRayl.", "The three waves' speeds in km/s are 3.84, 2.37 and 2.37 along a. Over all directions they range from 1.64 to 4.32.", "Debye temperature: 239 K, from a mean speed of 2.27 km/s, which is over the single crystal's directions and weights the slowest waves most.", "Cahill's model gives 0.54 W/(m K) at 300 K for the conductivity that its lattice would have as a glass, which is roughly the least that it could have.", "In r²SCAN it is a metal, whose electrons carry and scatter heat, so Slack's estimate is left out."]}, "run_times": {"this_calculation": ["r²SCAN relaxation in a fixed cell for the elastic constants, 3 runs (14 atoms, 9×9×9 k-mesh, spin-polarised): from 28 s (1 step) to 10 min (4 steps) on 16 vCPUs, summing to 20 min."]}}